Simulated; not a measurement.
{"formula": "Pb5InBr11", "space_group": "C2/m", "property": "electric field gradients and quadrupole couplings", "method": {"name": "r²SCAN+rVV10", "program": "dft", "known_error": "In our tests on 74 crystals, 83 quadrupole couplings of various elements lay typically 10% from the measured ones, and within 25% four times in five, though small ones can be far off."}, "notes": ["The gradients are for atoms at rest. Vzz is the tensor's principal value of largest size. A coupling is the size of eQVzz/h, for the isotope's tabulated quadrupole moment Q (Stone, IAEA, INDC(NDS)-0833, 2021). A site's number counts its element's sites in the structure's order.", "Spin–orbit coupling is left out, which can move the gradients at and beside Pb and In. In our tests it moved some heavy elements' by next to nothing, and Bi's in Bi₂Se₃ by over half.", "We haven't compared a gradient at Pb1 and Pb2 with measurement, so the known error doesn't cover it.", "The remaining notes are on the crystal's structure and ground state.", "Without spin–orbit coupling, the gap in r²SCAN+rVV10 of a halide of Tl or Pb is typically about 10% too narrow.", "With spin–orbit coupling a gap in r²SCAN+rVV10 is usually too narrow, so it needn't be nearer the real one than the gap without."], "caution": "Some of these results are doubtful; see the notes after them.", "values": {"sites": {"Pb1": {"Vzz_1e21_V_per_m2": 18.5, "asymmetry": 0.91}, "Pb2": {"Vzz_1e21_V_per_m2": -12.4, "asymmetry": 0.09}, "In": {"Vzz_1e21_V_per_m2": -0.96, "asymmetry": 0.92, "isotope": "115In", "quadrupole_coupling_size_MHz": 17.9, "highest_NQR_line_MHz": 2.76}, "Br1": {"Vzz_1e21_V_per_m2": -14.6, "asymmetry": 0.32, "Vzz_axis": "at 71° to its shortest bond (to Pb)", "isotope": "79Br", "quadrupole_coupling_size_MHz": 109, "highest_NQR_line_MHz": 55.5}, "Br2": {"Vzz_1e21_V_per_m2": -5.65, "asymmetry": 0.87, "Vzz_axis": "along a", "isotope": "79Br", "quadrupole_coupling_size_MHz": 42.1, "highest_NQR_line_MHz": 23.6}, "Br3": {"Vzz_1e21_V_per_m2": -16.1, "asymmetry": 0.91, "Vzz_axis": "at 90° to its shortest bond (to Pb)", "isotope": "79Br", "quadrupole_coupling_size_MHz": 120, "highest_NQR_line_MHz": 67.8}, "Br4": {"Vzz_1e21_V_per_m2": -11.4, "asymmetry": 0.63, "Vzz_axis": "at 72° to its shortest bond (to Pb)", "isotope": "79Br", "quadrupole_coupling_size_MHz": 85.3, "highest_NQR_line_MHz": 45.4}}}, "structure": {"cell": {"a": 11.697, "b": 13.768, "c": 7.46, "beta": 109.94}, "sites": [["Pb", "2a", 0, 0, 0], ["Pb", "8j", 0.1874, 0.3244, 0.6973], ["In", "2b", 0, 0.5, 0], ["Br", "2d", 0, 0.5, 0.5], ["Br", "4i", 0.1763, 0, 0.3964], ["Br", "8j", 0.0816, 0.2745, 0.2786], ["Br", "8j", 0.1906, 0.124, -0.1034]], "relaxed_in": "r²SCAN+rVV10", "starting_structure": "a calculated one from the Alexandria database"}, "ground_state": {"method": "r²SCAN+rVV10", "program": "dft", "energy_above_hull_meV_per_atom": 82, "magnetic_order": "none"}, "notes_on_the_results": {"notes": ["By Löwdin's projections, Br1's p orbital along the axis of Vzz holds 1.89 electrons, and the two across it 1.77 each on average; Br3's p orbital along the axis of Vzz holds 1.90 electrons, and the two across it 1.74 each on average; Br4's p orbital along the axis of Vzz holds 1.87 electrons, and the two across it 1.76 each on average. These counts move charge from anions to cations, so they compare only between sites with like neighbours, and to about 0.03 electron. In our tests an imbalance of under 0.2 electron followed the gradient poorly.", "Where the asymmetry is near 1, Vzz's sign and axis say little.", "The remaining notes are on the crystal's structure and ground state.", "The crystal's relaxation moved far from the starting structure."]}, "run_times": {"this_property": ["r²SCAN+rVV10 single point with electric field gradients (17 atoms, 80 k-points): 17 s on 16 vCPUs (Intel Xeon).", "r²SCAN+rVV10 single point (17 atoms, 80 k-points): 24 s on 16 vCPUs (Intel Xeon).", "Together these used 11 vCPU-minutes."]}}